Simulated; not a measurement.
{"formula": "FrBiTe2", "space_group": "R-3m", "property": "refractive index and optical absorption", "method": {"name": "r²SCAN+rVV10 by independent particles, moved to HSE06's gap, without excitons, local fields, phonons or spin–orbit coupling", "program": "dft", "known_error": "In our test on PbTe, whose gap spin–orbit coupling nearly closes, this method falsely made it a solar cell of 28% efficiency."}, "notes": ["If p, d or f levels of Bi and Te form a band edge, spin–orbit coupling mixes them, which can shrink the spread between polarisations.", "The onsets share the error of HSE06's gap. In our tests on 56 compounds of Tl, Pb or Bi, HSE06 without spin–orbit coupling missed the measured gap by 0.5 eV on average, and was usually too wide.", "Coordinates of k are in the reciprocal axes of the conventional cell.", "The remaining notes are on the crystal's structure and ground state.", "Rough estimates, from structures that learned potentials relaxed, put some other structures of this formula higher, and DFT didn't calculate them.", "Nearly all the compounds of Fr from which the hull is built are copies of like elements' compounds, so a missing competing phase is likelier than usual.", "Without spin–orbit coupling, the gap in r²SCAN+rVV10 of a compound of Pb, Bi or Po can be far wider than the real one, as it is in PbTe and Bi₂Te₃.", "With spin–orbit coupling a gap in r²SCAN+rVV10 is usually too narrow, so it needn't be nearer the real one than the gap without."], "caution": "Some of these results are doubtful; see the notes after them.", "structure": {"cell": {"a": 4.584, "c": 27.202}, "sites": [["Fr", "3a", 0, 0, 0], ["Bi", "3b", 0, 0, 0.5], ["Te", "6c", 0, 0, 0.2305]], "relaxed_in": "r²SCAN+rVV10", "starting_structure": "a guess, made by putting other elements into another crystal's structure, with its cell estimated from like compounds, by learned potentials and a fit to DFT's volumes"}, "values": {"refractive_index_at_long_wavelengths": 3.29, "electronic_permittivity": 10.8, "refractive_index_at_589_nm": 4.66, "refractive_index_at_589_nm_by_polarisation": {"across c": 5.04, "along c": 3.81}, "birefringence_at_long_wavelengths": 0.338, "birefringence_at_589_nm": 1.229, "abbe_number": null, "onset_of_direct_absorption_at_1_per_μm_eV": 1.83, "onset_above_band_gap_eV": 0.3, "onset_of_direct_absorption_at_10_per_μm_eV": 2.08, "direct_absorption_at_589_nm_per_μm": 12, "efficiency_of_an_ideal_solar_cell_0.5_μm_thick_by_direct_absorption_percent": 21.1}, "ground_state": {"method": "r²SCAN+rVV10", "program": "dft", "energy_above_hull_meV_per_atom": 0, "magnetic_order": "none"}, "notes_on_the_results": {"notes": ["Spin–orbit coupling takes much of HSE06's gap, so this spectrum, which lacks it, may be far from the real one.", "Every transition is moved up by 0.24 eV, which makes the least direct gap 1.81 eV, as in HSE06. The band gap in HSE06 is 1.53 eV, and without phonons nothing is absorbed between the two.", "The transition across r²SCAN+rVV10's least direct gap, at the zone-boundary point k = (0, 0, 1.5), is allowed: its Kane energy 2|p|²/m is 8.80 eV, as a mean over polarisations (13 across c and 0.00 along c). That is summed over the 2 transitions within about 0.03 eV of the lowest.", "Some polarisation reaches 1 per μm at 1.82 eV, and at 1.99 eV all of them do, a spread of 0.17 eV. By axis, it is first reached at 1.82 eV across c and 1.99 eV along c.", "Up to 9 eV, the mean ε₂, smoothed by 0.1 eV, has peaks of 21 at 3.4 eV and 3.5 at 7.6 eV.", "Light of 589 nm lies above the direct gap, so the index there is the real part of a complex one, which we haven't tested and which can change fast with the wavelength. The mean index rises by 0.4265 from 656 to 486 nm, for an Abbe number of 8.6, which doesn't count, since the crystal absorbs at or near those wavelengths.", "Sunlight (AM1.5G) offers 28.1 mA/cm² above the band gap of 1.53 eV, of which a film 500 nm thick on a mirror, with no reflection at its front, absorbs 18.8 by direct transitions. With only the radiative loss of a perfect absorber with that gap, a film's efficiency would be 21.1%.", "Spin–orbit coupling, which is left out, narrows the least direct gap by 0.89 eV, and may move the onsets by as much. A solar cell's efficiency could be far from this one."]}, "run_times": {"this_property": ["HSE06 single point with band energies (4 atoms, 100 k-points, bands at 5 k-points): 13 s on 16 vCPUs (Intel Xeon).", "r²SCAN+rVV10 single point with independent-particle optics, 2 runs (4 atoms, 100 k-points): 22 s (1 k-point for the optics, 10 empty bands) and 4.8 min (29 empty bands, k·p interpolation between the k-points) on 4 vCPUs (Intel Xeon).", "Together these used 24 vCPU-minutes."]}}